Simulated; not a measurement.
{"formula": "Sc5Pb3", "space_group": "P6_3/mcm", "property": "relaxed structure and ground state", "method": {"name": "optB86b-vdW", "program": "VASP 6.6.1", "in_general": "The crystal is relaxed with density functional theory in VASP, a plane-wave PAW code, using optB86b-vdW, a nonlocal van der Waals functional, with spin. DFT starts from a learned potential's guess (PET-MAD or PET-OMat) where that lies near the starting structure, and from the starting structure too where the guess goes far. A few collinear magnetic orders are tried wherever a moment survives, and the relaxation keeps the starting symmetry unless such an order lowers it. All this is at 0 K, for perfectly ordered crystals, without zero-point energy, spin–orbit coupling or a Hubbard U. VASP gives the energies, forces and stresses, and our own optimiser moves the atoms and the cell, with the stress corrected for the finite cutoff."}, "structure": {"cell": {"a": 8.484, "c": 6.128}, "sites": [["Sc", "4d", "1/3", "2/3", 0], ["Sc", "6g", 0.2344, 0, 0.25], ["Pb", "6g", 0.6063, 0, 0.25]], "relaxed_in": "optB86b-vdW", "starting_structure": "a measured one from the Crystallography Open Database", "before_relaxation": {"space_group": "P6_3/mcm", "cell": {"a": 8.467, "c": 6.158}, "sites": [["Sc", "4d", "1/3", "2/3", 0], ["Sc", "6g", 0.24, 0, 0.25], ["Pb", "6g", 0.606, 0, 0.25]]}}, "values": {"volume_Å3_per_atom": 23.87, "density_g_per_cm3": 7.36, "formation_energy_eV_per_atom": -0.512, "band_gap_eV": 0.0, "magnetic_order": "none"}, "measured": ["Measured at an unlisted temperature: a = 8.467 Å and c = 6.158 Å (Jeitschko and Parthé, Acta Crystallographica 19, 275, 1965; COD 2310215). The relaxed volume is 0.1% smaller. In the measured cell, the relaxed fractional coordinates put every atom within 0.05 Å of its measured place."], "notes_on_the_results": {"notes": ["Relaxed Sc₅Pb₃: space group P6_3/mcm, 16 atoms in the primitive cell, 23.87 Å³ per atom, 7.36 g/cm³", "Neighbours: Sc1 has 6 Pb at 3.03 Å and 8 Sc (2 at 3.06 and 6 at 3.66 Å). Sc2 has 5 Pb (2 at 2.91, 1 at 3.15 and 2 at 3.35 Å) and 10 Sc (2 at 3.44, 4 at 3.65 and 4 at 3.66 Å). Pb has 9 Sc at 2.91 to 3.35 Å and 2 Pb at 3.56 Å.", "Formation energy: −0.512 eV per atom, from hcp Sc (space group P6_3/mmc) and fcc Pb (space group Fm-3m).", "Magnetism: no moments. No lower state came from starting with parallel or opposed spins.", "Band gap (optB86b-vdW): none, so it is a metal. The density of states at the Fermi level, averaged over about 0.1 eV, is 0.69 per eV per atom."]}, "run_times": {"this_calculation": ["The learned potential PET-MAD, first guess at the structure, which DFT may not use (16 atoms): 13 s on 4 vCPUs (AMD EPYC).", "VASP, optB86b-vdW single point, 10 runs (16 atoms): from 94 s (80 k-points, light settings) to 5.4 min (80 k-points, spin-polarised, light settings) on 32 vCPUs, summing to 31 min.", "The learned potential PET-OMat, finite-difference Hessian to precondition DFT's relaxation (16 atoms): 9 s on 4 vCPUs (AMD EPYC).", "VASP, optB86b-vdW relaxation (16 atoms, 80 k-points, 4 steps): 6.9 min on 32 vCPUs (AMD EPYC).", "VASP, optB86b-vdW single point with band energies (16 atoms, 175 k-points, bands at 64 k-points): 8.5 min on 32 vCPUs (AMD EPYC).", "Together these used 25 vCPU-hours."]}}